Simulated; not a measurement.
{"formula": "Pb4FeSb6S14", "space_group": "Pbam", "property": "the elastic constants, and the bulk, shear and Young's moduli", "method": {"name": "small strains, starting from the crystal as relaxed in AM05", "program": "VASP 6.6.1", "run_in": "AM05", "as_run": ["VASP strained the relaxed crystal, in AM05."], "in_general": "The cell is strained slightly along each independent direction, its atoms are relaxed, and the elastic constants are read from the stresses, in the ground state's own method and magnetic order. The moduli are Hill's means for a dense polycrystal at 0 K. They say how a perfect crystal gives at first, and nothing of when it yields or breaks. Our DFT code, VASP or ABINIT gives the forces and stresses, and our own scripts fit the constants to them. Outside our DFT code they also relax the atoms, and they correct VASP's stress for its cutoff."}, "notes": ["VASP strained the relaxed crystal, in AM05."], "structure": {"cell": {"a": 15.554, "b": 19.274, "c": 3.846}, "sites": [["Pb", "4g", 0.0756, 0.2573, 0], ["Pb", "4g", 0.1736, 0.8649, 0], ["Fe", "2a", 0, 0, 0], ["Sb", "4h", 0.109, 0.4464, 0.5], ["Sb", "4h", 0.1314, 0.6594, 0.5], ["Sb", "4h", 0.1824, 0.0683, 0.5], ["S", "4g", 0.0057, 0.3954, 0], ["S", "4g", 0.075, 0.0981, 0], ["S", "4g", 0.2243, 0.7035, 0], ["S", "4g", 0.2254, 0.4913, 0], ["S", "4h", 0.0525, 0.7707, 0.5], ["S", "4h", 0.0806, 0.9671, 0.5], ["S", "4h", 0.1912, 0.3376, 0.5]], "relaxed_in": "AM05", "starting_structure": "a measured one from the Crystallography Open Database"}, "values": {"bulk_modulus_in_GPa": null, "shear_modulus_in_GPa": null, "Young's_modulus_in_GPa": null}, "notes_on_the_results": {"notes": ["Stiffness: no result. A strained cell's calculation didn't finish."]}, "run_times": {"this_calculation": ["The learned potential PET-OMat, finite-difference Hessian to precondition DFT's relaxation, 8 runs (50 atoms): 17 to 28 s each on 4 vCPUs (AMD EPYC), summing to 3.1 min.", "VASP, AM05 relaxation in a fixed cell for the elastic constants (50 atoms, 108 k-points, 5 steps): 4.4 h on 32 vCPUs (AMD EPYC).", "VASP, AM05 relaxation in a fixed cell for the elastic constants, unfinished (50 atoms, 108 k-points): 5.0 h on 32 vCPUs (Intel Xeon).", "Together these used 301 vCPU-hours."]}}